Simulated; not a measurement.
{"formula": "LiNbO2", "space_group": "P6_3/mmc", "property": "point defect", "of": {"defect": "F on O's site"}, "method": {"name": "r²SCAN supercell at one k-point, searched from several starting structures in PBEsol, relaxed in VASP, given its energies by single points in our DFT code, corrected for its size, and set against HSE06's band edges", "program": "VASP 6.6.1 for the supercells' structures, with our DFT code for their energies, our DFT code for the band edges and the permittivity, and pydefect 0.10.1 for the correction", "known_error": "Twenty donors' levels were 0.15 eV from measured ones on average, but the seven deeper than 0.1 eV were 0.4 off and the worst 1.4; formation energies were 0.5 eV off for Schottky and Frenkel pairs, nearly all in halides, and a like calculation of neutral oxygen vacancies was 0.8 eV off. All those tests but the oxygen vacancies' had VASP's energies for the supercells, and not our DFT code's. The cells weren't relaxed again in our DFT code, which would usually change the energies only slightly. A capture's relaxation and emission peak are more sensitive to that."}, "notes": ["Charges from +1 to −3 were calculated, in a supercell of 96 atoms whose images lie 10.1 Å apart. There, at one mean-value k-point, away from Γ, VASP relaxed 16 defect structures with PBEsol, and then, with r²SCAN, the best at each charge that the defect held. A relaxation stops, often at its first step in the second functional, once it is predicted to gain under 4 meV more in the first or 8 meV in the second, and that gain is counted. One that runs out of steps may have up to 50 meV left. The size correction (after Kumagai and Oba) uses a static permittivity of 8.8 to 17.8 by axis.", "A charge more negative than −1 would be unusual for this defect, and isn't counted. Its last electrons may be trapped on the host's atoms beside it. Whether a charge more negative than −1 is stable isn't known, since that turns on an energy that this method can't give.", "F₂ and O₂ are taken as no richer than at 1000 K and 1 bar, and all else is at 0 K.", "The remaining notes are on the crystal's structure and ground state.", "The gap in r²SCAN is typically 20 to 30% too narrow, by our tests."], "caution": "Some of these results are doubtful; see the notes after them.", "values": {"host_band_gap_eV": 2.4, "stable_charges": [1, 0, -1], "further_charges_may_be_stable": true, "transition_levels": [{"charges": "+1/0", "above_valence_band_eV": 1.45, "below_conduction_band_eV": 0.95}, {"charges": "0/-1", "above_valence_band_eV": 1.65, "below_conduction_band_eV": 0.76}], "formation_energy_with_fermi_level_at_valence_band_top_eV": {"+1": 0.85, "0": 2.31, "-1": 3.95}, "formation_energy_with_fermi_level_in_mid_gap_eV": 2.06, "growth_for_these_energies": {"favours_the_defect": "most", "chemical_potentials_from_elements_at_0_K_eV": {"F": -4.41, "O": -4.06}, "in_equilibrium_with": ["solid NbO from the Materials Project", "solid LiF from the Materials Project"]}, "unpaired_electrons": {"+1": 0, "0": 1, "-1": 0}, "capture_of_a_carrier": {"charge_before": 0, "captures": "hole", "zero_phonon_line_eV": 1.45, "relaxation_energy_eV": 0.64, "mean_phonon_energy_meV": 49, "huang_rhys_factor": 13.0, "classical_barrier_to_nonradiative_capture_eV": 0.25, "emission_peak_if_radiative_eV": 0.81, "emission_width_at_300_K_eV": 0.49}}, "structure": {"cell": {"a": 2.903, "c": 10.436}, "sites": [["Li", "2a", 0, 0, 0], ["Nb", "2c", "1/3", "2/3", 0.25], ["O", "4f", "1/3", "2/3", 0.6232]], "relaxed_in": "r²SCAN", "starting_structure": "a measured one from the Crystallography Open Database"}, "ground_state": {"method": "r²SCAN", "program": "our DFT code", "energy_above_hull_meV_per_atom": 0, "magnetic_order": "none"}, "notes_on_the_results": {"notes": ["Aligned by the mean electrostatic potential, HSE06's valence-band top lies 0.32 eV below r²SCAN's, and its conduction-band bottom 0.29 eV above r²SCAN's, whose gap is 1.79 eV with the supercell's settings. Unless it is said below, a deep level stays put while those edges move, so its depth changes by that edge's shift.", "The formation energies and levels are from single points in our DFT code with r²SCAN, at the same k-point, on the structures that VASP relaxed: the perfect cell's and the defect's at charges of +1, 0, −1, −2 and −3. The elements' energies are our DFT code's too, as the chemical potentials are. The structures, the spins, the orbitals that decide which states count and the relaxation that follows a capture are VASP's. So are r²SCAN's own gap and band edges above.", "At a charge of +1, it has 3 Li at 2.15 Å and 3 Nb at 2.28 Å, where O had 3 Li at 2.11 Å and 3 Nb at 2.14 Å. At a charge of 0, with one unpaired electron and 52% of the atoms' spin on one Nb, it has 3 Li at 1.86 to 2.10 Å and 2 Nb at 2.32 Å, where O had 3 Li at 2.11 Å and 3 Nb at 2.14 Å, and lies 0.4 Å off the site. At a charge of −1, it has 3 Li at 1.81 to 2.00 Å, where O had 3 Li at 2.11 Å and 3 Nb at 2.14 Å, and lies 0.7 Å off the site. At a charge of −2, with one unpaired electron and 61% of the atoms' spin on two Nb, it has 3 Li at 1.80 to 1.96 Å, where O had 3 Li at 2.11 Å and 3 Nb at 2.14 Å, and lies 0.7 Å off the site.", "At a charge of 0 the defect can capture a hole from the valence-band top, which frees 1.45 eV. The atoms then move, by 1.9 amu^½ Å in mass-weighted distance, and give 0.64 eV to phonons, so the emission peaks at 0.81 eV. Of that relaxation, 0.09 eV is the correction for the cell's size, mostly for the ions' polarisation beyond it. The motion and its forces are only those within the cell. By the forces that set off that motion, the phonons' mean energy is 49 meV, and so the Huang–Rhys factor is 13. That makes the band 0.42 eV wide at half its height in the cold, and 0.49 eV at 300 K. The two states' parabolas cross 0.25 eV up, which is the classical barrier to capture without light. Any error in HSE06's gap passes into these energies. Stiff modes rule the phonons' mean energy, so the Huang–Rhys factor is a lower bound. In our tests in GaN, this method's emission peaks were 0.15 to 0.9 eV too low.", "These numbers aren't settled, and are only for information. With the Fermi level at the valence-band top, the formation energy came out at 6.19 eV at a charge of −2 and 9.23 eV at −3. Counted from the valence-band top, the runs put the level (−1/−2) at 2.24 eV.", "The charge 0 is stable by only 0.10 eV, which is within this method's error, so it may not be stable at all. Only the nearest neighbours are listed, so longer bonds may be left out. In such a compound of Nb, HSE06's gap may be too wide as well as too narrow, and the levels' depths err with it. The edges' error also passes into the formation energies of charged states, and of those with a shallow or localised carrier."]}, "run_times": {"this_property": ["Our DFT code, r²SCAN single point, 7 runs: from 3 s (8 atoms, 192 k-points) to 1.8 min (96 atoms, 1 k-point, spin-polarised, charged cell) on 4 vCPUs (Intel Xeon), summing to 6.8 min.", "Our DFT code, HSE06 single point with band energies (8 atoms, 192 k-points, bands at 2 k-points): 14 s on 16 vCPUs (AMD EPYC).", "Our DFT code, r²SCAN single point with band energies (8 atoms, 300 k-points, bands at 4 k-points): 3 s on 4 vCPUs (Intel Xeon).", "Our DFT code, r²SCAN DFPT Γ-point phonons, permittivity and Born charges with their ground state (8 atoms, 243 k-points, 400-point k-mesh for the field's response in a reduced basis): 27 s on 16 vCPUs (AMD EPYC).", "pydefect, finite-size charge corrections, 19 runs: 2 to 3 s each on 4 vCPUs (Intel Xeon), summing to 39 s.", "Its runs, timed or not, include those on the perfect crystal, and any on an element, but not those behind its hull of competing phases."]}}